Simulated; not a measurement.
{"formula": "TlMgNpCl6", "space_group": "P-31c", "property": "orbital make-up of the electronic states", "method": {"name": "r²SCAN+U (U = 1 eV on Np), with Löwdin's projections of the states", "program": "dft", "known_error": "We haven't tested it with a U on an f shell, and without a U another choice of orbitals often changes a share by 10 to 60% of itself, and typically moves a centre by 0.1 eV, or by 0.3 for an early metal's d and 0.7 for a metal's p."}, "notes": ["The DFT code projects the states on free atoms' orbitals, made orthogonal by Löwdin's method, and our own script averages over energy, so counts and shares are approximate.", "A shell's centre is the mean energy of the middle 80% of its filled states, over all its element's atoms, and its marks are the means around their 10% and 90% points. Its count includes its share of the bonds, so a formally empty shell has one too.", "Energies are from the valence-band top, and states are counted down to −12 eV, or −17 for Tl 6s, Tl 6p, Np 6d and Cl 3p. A shell may have gaps between its marks, so its centre is a mean and needn't be a level. Weight in a distant band can pull a mark far out, and the centre too.", "The U lowers the filled states of the shell that it acts on and raises the empty ones, so these figures depend on its size.", "In reality the 5f states of Np are much changed by spin–orbit coupling and by correlation, which are left out, so their figures are only a rough guide.", "The shares of the highest filled and the lowest empty state are means over any states that are degenerate with them. Those within 0.3 eV can differ, since a flatter band nearby can outweigh that state.", "The rest of the states lies in shells that aren't named, such as most elements' outer s, or in no orbital, as between the atoms. Most metals' empty p shells aren't projected on, so their neighbours' counts and shares take in part of that weight.", "The d shell of Np is wide enough to take in part of the neighbours' states, so its weight in the filled states can be too high.", "These states are calculated without spin–orbit coupling, which would split Tl 6p.", "The remaining notes are on the crystal's structure and ground state.", "The ground state's moments on neptunium are the spins alone, without the orbital moments that spin–orbit coupling brings. The real moments on neptunium, and their order, may be quite different, or they may vanish.", "With spin–orbit coupling a gap in r²SCAN+U is usually too narrow, so it needn't be nearer the real one than the gap without.", "r²SCAN+U can choose the wrong magnetic order, or give one to a crystal that really has none."], "caution": "The crystal's structure or ground state is in some doubt; see the notes after the results.", "structure": {"cell": {"a": 6.953, "c": 13.541}, "sites": [["Tl", "2b", 0, 0, 0], ["Mg", "2c", "1/3", "2/3", 0.25], ["Np", "2d", "2/3", "1/3", 0.25], ["Cl", "12i", 0.0267, 0.3831, 0.1425]], "relaxed_in": "r²SCAN+U (U = 1 eV on Np)", "starting_structure": "a calculated one from the Alexandria database"}, "values": {"filled_shells": {"Tl 6s": {"electrons_per_atom": 2.0, "centre_eV": -4.01, "lower_mark_eV": -5.4, "upper_mark_eV": -1.7}, "Tl 6p": {"electrons_per_atom": 0.6, "centre_eV": null, "lower_mark_eV": null, "upper_mark_eV": -2.7}, "Np 6d": {"electrons_per_atom": 1.6, "centre_eV": null, "lower_mark_eV": null, "upper_mark_eV": -2.6}, "Np 5f": {"electrons_per_atom": 4.2, "centre_eV": -0.19, "lower_mark_eV": -1.8, "upper_mark_eV": 0.0}, "Cl 3p": {"electrons_per_atom": 5.5, "centre_eV": -3.08, "lower_mark_eV": -4.3, "upper_mark_eV": -2.2}}, "shares_within_0.3_eV_of_the_valence_band_top_percent": {"Np 5f": 91, "Cl 3p": 7, "the rest": 1}, "shares_within_0.3_eV_of_the_conduction_band_bottom_percent": {"Np 5f": 95, "Cl 3p": 2, "Tl 6p": 1, "the rest": 1}, "shares_of_the_highest_filled_state_percent": {"Np 5f": 85, "Cl 3p": 14, "the rest": 1}, "shares_of_the_lowest_empty_state_percent": {"Np 5f": 97, "Cl 3p": 1, "the rest": 1}, "other_spins_edge_below_the_valence_band_top_eV": 1.34, "other_spins_edge_above_the_conduction_band_bottom_eV": 0.83, "top_and_bottom_have_opposite_spins": false}, "ground_state": {"method": "r²SCAN+U", "program": "dft", "energy_above_hull_meV_per_atom": 55, "magnetic_order": "ferromagnetic", "kind_of_order_is_decided_in_this_method": false}, "notes_on_the_results": {"notes": ["Part of Tl 6p lies far down, among the s bands, which pull its lower mark down to −15.3 eV, and can pull its centre too, which comes out at −5.69 eV, so neither is given as a value.", "Part of Np 6d lies far down, among the s bands, which pull its lower mark down to −15.3 eV, and can pull its centre too, which comes out at −5.69 eV, so neither is given as a value.", "The remaining notes are on the crystal's structure and ground state.", "The magnetic order is undecided, since the lowest states are too close to rank with confidence.", "The electrons with a U may settle in several states, and this is the lowest that a search found in this cell."]}, "run_times": {"this_property": ["r²SCAN+U single point with density of states (18 atoms, 48 k-points, 324-point k-mesh for the density of states, spin-polarised): 94 s on 16 vCPUs (Intel Xeon)."]}}